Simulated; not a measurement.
{"film": "amorphous In–Ga–Zn oxide (In:Ga:Zn = 5:1:3)", "defect": "one added H", "method": "Plane-wave PAW DFT in VASP 6.6.1, with the potentials In_d, Ga_d_GW, Zn, O and H, at 450 eV, in a periodic amorphous cell of about 72 metal atoms, made self-consistent at the one k-point (¼, ¼, ¼). Each run begins with a rough one in PBEsol, which in a charged cell gives a BRMIX warning, as it starts from neutral atoms. Every run is a single point at a structure that r²SCAN relaxed in our DFT code, in a cell that a learned potential had quenched. A defect's structure is a minimum from a search about one site. It needn't be the lowest there, nor its charge the stable one. The cell has one defect for about 100 O, and a uniform background cancels any charge. Its O are matched to the perfect film's by the least movement, which also names any vacant site, and a distance from the defect is from the nearest of that site and its H. The O K edge is the absorption of X-rays by one O's 1s electron, in the dipole approximation, as the mean of three polarisations. The cell is made self-consistent, without spin, with a whole 1s electron or half of one taken from that O and from the cell, in the meta-GGA r²SCAN or LAK. With that density held, the empty levels are found at four special k-points. A line's energy is its level, plus the cost in total energy of the whole hole in the same functional, plus one constant for each method, which puts crystalline ZnO's highest peak at 537.6 eV, the median of seven published spectra, which span 1.1 eV. Lines are Gaussians, 1 eV wide at half height, and there are no vibrations or excitations of a second electron. Everything is for 528 to 548 eV. The edge is where the cross-section first reaches 0.25 Mb, the mean energy is weighted by it, and a peak is a maximum that stands out by 3% of the highest. An initial-state shift is the depth of r²SCAN's 1s level with no hole, less the mean in the perfect cell. For that, the levels of the half of the atoms that lie furthest from the defect are aligned with the perfect cell's. The O is the hydroxyl's, or at a vacancy the one within 4 Å whose level the vacancy changes most, up or down. It's compared with the O at the same site of the perfect film. A film's spectrum would be the mean over all its O. The initial-state shifts aren't corrected for the charged defect's periodic images or background. In, Ga and Zn count as bonded to O within 2.65, 2.35 and 2.5 Å, and to H within 2.45, 2.2 and 2.25, and H to O within 1.3.", "film's_making": "The film is modelled by 6 cubic, periodic and stoichiometric cells of 168 atoms, with no surface and no hydrogen of their own. A learned potential cooled each from a melt, at 10 K/ps from 1,900 to 700 K, at no pressure. 2 more of this film's cells were dropped for beginning to crystallise. r²SCAN relaxed the cells to zero pressure, though a cube keeps a shear stress of about 1 GPa, and aged them: it put a vacancy (neutral, and +2) or a proton at each O, or a hydride beside each metal atom, relaxed, undid that and relaxed again, and kept any form that was over 0.04 eV lower with no O–O or metal–metal bond. A wider search can still find lower ones. A sputtered or ALD film isn't made so, and its structure may differ.", "known_errors": "At three sites in r²SCAN with a whole hole, a 3×3×3 mesh in place of the four k-points changed the cross-section by 1% on average, and moved the edge and peaks by at most 0.1 eV, though a faint peak can come or go. No larger cell was tried, and no second code has repeated a spectrum.", "lab_check": "Six measured peaks of crystalline β-Ga₂O₃, In₂O₃ and Mg(OH)₂ were compared with our nearest ones. On the scale that we had fixed beforehand, from the highest peaks of ZnO and MgO, r²SCAN's with a whole hole were 1.0 eV off on average, or 30% of the peaks' spacing, which misses our bar of 15%. That matched different peaks of MgO, so after seeing the spectra we set the scale here on ZnO alone. On it the miss is 0.5 eV (15%) with a whole hole in either functional, which is no fresh test. Half a hole does as well on the oxides, but gives no separate first peak in the hydroxide. The heights weren't checked, and we found no measured spectrum of a film like these or of a defect.", "series": "O K edges: added H atoms in amorphous In–Ga–Zn oxide (In:Ga:Zn = 5:1:3)", "cell": {"name": "cell 6, site 122", "atoms_with_no_defect": "In40 Ga8 Zn24 O96", "side_Å": 12.89, "film's_density_g/cm³": 6.31}, "charge": "+1", "hydrogen_is": "a hydroxyl", "atoms_within_4_Å_of_the_defect_or_described_below,_by_their_numbers_in_this_cell,_xyz_in_Å": "H 168: 0.00 0.00 0.00; O 127: 0.47 0.41 -0.75; O 126: -1.40 -0.47 1.44; Zn 52: -2.12 1.13 0.45; Zn 49: -0.58 -2.18 1.00; Zn 60: 0.49 2.43 -0.16; O 100: -0.14 -2.38 -0.88; In 31: 0.01 -0.79 -2.48; In 32: 2.66 0.02 -0.58; O 122: -2.20 0.96 -1.39; O 132: -0.85 2.30 1.29; O 97: 2.18 1.81 0.66; Zn 59: -0.66 0.98 2.84; O 145: 2.98 -1.06 1.12; O 161: 2.24 -0.97 -2.33; O 99: 1.04 0.10 3.23; Zn 68: -2.00 -2.76 -1.47; O 81: 0.68 -2.88 2.25; O 88: -0.12 3.36 -1.82; In 13: 2.98 0.57 2.34; O 116: -2.08 -1.40 -2.91; O 152: -0.05 1.19 -3.66; O 76: -3.51 -1.55 -0.43; In 23: -3.50 -1.00 1.62", "about_this_form": ["This form is a minimum in r²SCAN, but not in HSE06. Relaxing it in HSE06 in our DFT code led to another structure, with a move of 0.6 Å. All values here, HSE06's included, are at r²SCAN's structure.", "The film doesn't go back once this defect is undone, so its changes include a lasting rearrangement."], "O": "atom 127", "is": "a hydroxyl's O", "neighbours_(and_how_many_O_each_metal_has)": "Zn at 2.10 Å (5 O), In at 2.16 Å (6 O), In at 2.23 Å (5 O); H at 0.977 Å", "from_the_defect_Å": 0.98, "in_the_perfect_film": "Zn at 1.97 Å (4 O), Zn at 2.10 Å (5 O), In at 2.10 Å (6 O), In at 2.15 Å (5 O)", "moved_from_there_Å": 0.23, "initial-state_shift_in_r²SCAN_eV": 0.94, "of_which_the_change_from_the_perfect_film_eV": 0.96, "absorption_in_the_perfect_film": {"cross-section_in_Mb_at_every_0.5_eV_from_528_eV": {"r²SCAN, whole hole": "0.00 0.00 0.00 0.00 0.00 0.02 0.07 0.19 0.38 0.59 0.75 0.84 0.96 0.96 0.79 0.64 0.62 0.66 0.68 0.69 0.65 0.56 0.51 0.53 0.56 0.59 0.70 0.77 0.69 0.57 0.49 0.45 0.42 0.38 0.35 0.32 0.32 0.32 0.30 0.29 0.31", "r²SCAN, half a hole": "0.00 0.00 0.00 0.01 0.02 0.06 0.14 0.25 0.40 0.57 0.73 0.89 0.98 0.96 0.84 0.75 0.75 0.77 0.82 0.83 0.75 0.64 0.63 0.65 0.65 0.74 0.87 0.91 0.82 0.72 0.65 0.60 0.53 0.46 0.42 0.40 0.39 0.37 0.34 0.36 0.37", "LAK, whole hole": "0.00 0.00 0.00 0.00 0.01 0.03 0.08 0.20 0.39 0.59 0.75 0.84 0.96 0.93 0.75 0.60 0.57 0.62 0.65 0.66 0.61 0.53 0.49 0.51 0.54 0.58 0.68 0.75 0.68 0.56 0.49 0.44 0.41 0.37 0.34 0.32 0.31 0.31 0.29 0.29 0.31"}, "peaks_in_eV_(and_Mb)": {"r²SCAN, whole hole": "534.2 (0.98), 537.4 (0.69), 541.5 (0.77)", "r²SCAN, half a hole": "534.2 (0.99), 537.3 (0.84), 541.4 (0.92)", "LAK, whole hole": "534.2 (0.98), 537.4 (0.66), 541.5 (0.75)"}, "edge_eV": {"r²SCAN, whole hole": 531.68, "r²SCAN, half a hole": 531.51, "LAK, whole hole": 531.64}, "mean_energy_eV": {"r²SCAN, whole hole": 538.64, "r²SCAN, half a hole": 538.86, "LAK, whole hole": 538.62}}, "absorption_with_the_defect": {"cross-section_in_Mb_at_every_0.5_eV_from_528_eV": {"r²SCAN, whole hole": "0.00 0.00 0.00 0.00 0.00 0.00 0.00 0.00 0.01 0.04 0.11 0.25 0.46 0.74 1.07 1.35 1.28 0.96 0.73 0.69 0.79 0.88 0.88 0.83 0.71 0.59 0.54 0.60 0.66 0.72 0.71 0.59 0.51 0.48 0.43 0.39 0.35 0.32 0.33 0.32 0.31", "r²SCAN, half a hole": "0.00 0.00 0.00 0.00 0.00 0.00 0.00 0.01 0.03 0.07 0.15 0.26 0.40 0.56 0.72 0.88 0.94 0.90 0.82 0.80 0.86 0.93 1.02 1.06 0.93 0.75 0.73 0.78 0.89 0.98 0.89 0.74 0.69 0.66 0.58 0.49 0.43 0.41 0.40 0.38 0.37", "LAK, whole hole": "0.00 0.00 0.00 0.00 0.00 0.00 0.00 0.00 0.01 0.03 0.09 0.23 0.43 0.73 1.11 1.40 1.31 0.96 0.72 0.66 0.75 0.84 0.84 0.80 0.70 0.58 0.52 0.56 0.62 0.68 0.70 0.62 0.52 0.48 0.44 0.39 0.35 0.32 0.32 0.31 0.30"}, "peaks_in_eV_(and_Mb)": {"r²SCAN, whole hole": "535.6 (1.38), 538.7 (0.88), 542.7 (0.73)", "r²SCAN, half a hole": "536.0 (0.94), 539.4 (1.07), 542.5 (0.98)", "LAK, whole hole": "535.6 (1.42), 538.7 (0.85), 542.8 (0.71)"}, "edge_eV": {"r²SCAN, whole hole": 533.5, "r²SCAN, half a hole": 533.46, "LAK, whole hole": 533.57}, "mean_energy_eV": {"r²SCAN, whole hole": 539.5, "r²SCAN, half a hole": 540.14, "LAK, whole hole": 539.49}}, "change_from_the_perfect_film_eV": {"edge": {"r²SCAN, whole hole": 1.81, "r²SCAN, half a hole": 1.95, "LAK, whole hole": 1.93}, "mean energy": {"r²SCAN, whole hole": 0.86, "r²SCAN, half a hole": 1.28, "LAK, whole hole": 0.87}}, "run_times": ["r²SCAN ground state, with core levels and field gradients, in VASP, 2 runs (168 to 169 atoms): 766 to 884 s each on 16 vCPUs (AMD EPYC).", "r²SCAN single point with a core hole, and its absorption at that density, in VASP, 2 runs (168 to 169 atoms): 2,114 to 2,240 s each on 16 vCPUs (AMD EPYC, Intel Xeon).", "r²SCAN single point with half a core hole, and its absorption at that density, in VASP, 2 runs (168 to 169 atoms): 1,936 to 3,308 s each on 16 vCPUs (AMD EPYC).", "LAK single point with a core hole, and its absorption at that density, in VASP, 2 runs (168 to 169 atoms): 1,787 to 2,182 s each on 16 vCPUs (AMD EPYC, Intel Xeon).", "LAK ground state, with core levels and field gradients, in VASP, 2 runs (168 to 169 atoms): 833 to 1,006 s each on 16 vCPUs (AMD EPYC)."]}